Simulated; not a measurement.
{"formula": "Hf2ZnSi", "space_group": "P2_1/m", "property": "Bader charges", "method": {"name": "r²SCAN, with Bader's analysis of the density", "program": "our DFT code", "known_error": "In our tests on over 100 crystals, our DFT code's and VASP's mean charges of an element differed by 0.01 e in the median, and by about 0.3 e at most, in perchlorates, where our DFT code's match a calculation with all the electrons."}, "notes": ["A Bader charge is not an oxidation state: in a salt it's usually smaller, and in an alloy it also counts how the atoms share the space.", "Our own script averages the atoms' charges, and gives any maximum of the density on a bond between two like atoms of a non-metal or metalloid to those atoms.", "Electrons between the atoms, as in an electride, count as an atom's unless the density has a maximum there.", "The values leave out spin–orbit coupling."], "structure": {"cell": {"a": 5.327, "b": 3.711, "c": 7.589, "beta": 109.9}, "sites": [["Hf", "2e", 0.2108, 0.25, 0.4245], ["Hf", "2e", 0.7241, 0.25, 0.9294], ["Zn", "2e", 0.6295, 0.25, 0.2887], ["Si", "2e", 0.1371, 0.25, 0.7902]], "relaxed_in": "r²SCAN", "starting_structure": "a calculated one from the Alexandria database"}, "values": {"mean_charges_e": {"Hf": 1.41, "Zn": -1.19, "Si": -1.62}, "mean_basin_volumes_Å3": {"Hf": 15.5, "Zn": 18.4, "Si": 21.2}}, "ground_state": {"method": "r²SCAN", "program": "our DFT code", "energy_above_hull_meV_per_atom": 39, "magnetic_order": "none"}, "run_times": {"this_property": ["Our DFT code, r²SCAN single point with Bader charges (8 atoms, 630 k-points): 17 s on 16 vCPUs (AMD EPYC)."]}}